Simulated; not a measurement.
{"formula": "Cu4CoGe2S7", "space_group": "C2", "property": "lattice thermal conductivity", "of": {"temperature_K": 600}, "method": {"name": "the phonons' Boltzmann equation with three-phonon, four-phonon and isotope scattering but none by spins, and wave-like tunnelling between branches, on forces from r²SCAN", "program": "The DFT code, phono3py 4.13 and FourPhonon 1.3, with our own scripts for the force constants", "known_error": "In our tests near 300 K, some in PBEsol, crystals that were too anharmonic for this method or had imaginary modes came out at 0.3 to 4 times the measured value."}, "notes": ["The crystal is taken as perfectly ordered, and any mixing of its elements on one kind of site, as in a solid solution, would usually lower the conductivity, and greatly if their masses differ widely.", "The forces are those of the antiferromagnetic state that was calculated, at 0 K. Heat that the spins carry is left out, and so is their scattering of phonons. That scattering would lower the lattice's part, above all where the spins are disordered. In our test at 300 K, MnF₂, MnO and MnTe, and NiO and Fe₂O₃ with a U, came out at 0.7 to 1.4 times their measured conductivities, but Cr₂O₃ at 3.4 times.", "An element's sites are numbered in the order in which the structure lists them.", "Wavevectors q are in the reciprocal axes of the conventional cell.", "The remaining notes are on the crystal's structure and ground state.", "r²SCAN can choose the wrong magnetic order, or give one to a crystal that really has none."], "caution": "Some of these results are doubtful; see the notes after them.", "structure": {"cell": {"a": 11.731, "b": 5.283, "c": 8.289, "beta": 98.02}, "sites": [["Cu", "4c", 0.1423, 0, 0.4335], ["Cu", "4c", 0.2124, 0.5056, 0.1425], ["Co", "2a", 0, 0.0104, 0], ["Ge", "4c", 0.0743, 0.5206, 0.7192], ["S", "2b", 0, 0.2644, 0.5], ["S", "4c", 0.0713, 0.7604, 0.2147], ["S", "4c", 0.1432, 0.2577, 0.9251], ["S", "4c", 0.2166, 0.7507, 0.6452]], "relaxed_in": "r²SCAN", "starting_structure": "a calculated one from the Open Quantum Materials Database"}, "values": {"conductivity_W_per_m_K": null}, "ground_state": {"method": "r²SCAN", "program": "dft", "energy_above_hull_meV_per_atom": 1, "magnetic_order": "antiferromagnetic"}, "notes_on_the_results": {"notes": ["The conductivity isn't settled, since in displacements as large as thermal motion's at 600 K the cubic forces are 30.0% of the harmonic ones, and we trust force constants of the lattice at rest only up to 30%. Its phonons' widths are on average 6.3% of their frequencies. The fitted force constants give no imaginary phonon.", "The solution itself came to 3.53 W/(m K), as a mean over directions. That and the figures below may be far off, and count as no values. In our tests, crystals that were too anharmonic mostly came out at 0.4 to 0.9 times their measured conductivities, but CuI at 4 times. The force constants were fitted to the forces in 70 randomly displaced supercells, with Born charges found by perturbation theory with PBEsol+U, on the crystal as relaxed in that, with a U of 3.32 eV on Co.", "By direction, the solution came to 3.57 W/(m K) along a, 3.49 along b and 3.57 along c, and its principal values are 3.38, 3.49 and 3.71. The lowest lies 41° from the normal to b and c.", "The heat capacity is 2.22 MJ/(m³ K). In displacements as large as classical thermal motion's, the cubic forces are 30% of the harmonic ones. The strongest bonds set that figure, which says little of a loosely held atom. Over all the modes, most of which carry little heat, the phonons' widths are on average 6.3% of their frequencies. Four-phonon collisions make 21% of the scattering of those that carry the heat.", "Half of the heat is carried by phonons below 38 cm⁻¹, and nine tenths below 63, in a spectrum that reaches 397 and whose widest gap runs from 188 to 251. Half is carried by free paths of over 78 nm, in modes that hold 0.32% of the heat capacity. Half is carried by phonons that are faster than 3.0 km/s, and half by those that live longer than 25 ps. These medians follow whichever modes still carry the heat, so more scattering can raise them.", "By frequency, 11% of the heat is carried below 20 cm⁻¹, and from there, in steps of 10 cm⁻¹, the shares are 21, 22, 17, 16, 7 and 2%, with 5% above 80. By branch, counted from the lowest at each wavevector, the first 6 carry 42, 30, 21, 2, 0 and 0%, and the other 36 together 5%.", "These are the 8 modes with the largest shares of the heat on this mesh of 630 wavevectors, each with its number of equivalent wavevectors, its frequency, speed and lifetime, and their joint share: branch 1 at q = (0, 0, 1/7), ×2, 15 cm⁻¹, 3.2 km/s, 130 ps, 3.5%; branch 1 at q = (1/5, 0, 0), ×2, 17 cm⁻¹, 3.5 km/s, 100 ps, 3.3%; branch 3 at q = (1/5, 0, 0), ×2, 31 cm⁻¹, 5.3 km/s, 42 ps, 3.1%; branch 3 at q = (0, 0, 1/7), ×2, 31 cm⁻¹, 5.3 km/s, 41 ps, 3.0%; branch 3 at q = (0, 1/9, 0), ×2, 35 cm⁻¹, 4.9 km/s, 34 ps, 2.9%; branch 1 at q = (1/5, 1/9, 0), ×4, 22 cm⁻¹, 2.5 km/s, 74 ps, 2.4%; branch 2 at q = (1/5, 0, 0), ×2, 20 cm⁻¹, 3.4 km/s, 81 ps, 2.4%; branch 2 at q = (0, 1/9, 1/7), ×4, 29 cm⁻¹, 3.3 km/s, 39 ps, 2.2%. The modes nearest Γ also stand for the longer waves that the mesh misses, so their shares, and those of the lowest frequencies, depend on the mesh. The four-phonon rates are sampled at random, so the lifetime and share of a mode that is scattered mostly that way can be far off.", "It would be 25% higher without four-phonon scattering, the same with one isotope of each element, and the same by relaxation times, which treat every collision as resisting the flow. Tunnelling between modes gives 8% of it, or 0.28 W/(m K), which is left out of the shares of the heat above. Our own correction for the longest sound waves, which phono3py's mesh samples poorly, gives 17% of the conductivity. In grains of 100 nm, whose walls scatter every phonon, it is 1.99 W/(m K), or 56% as much. That includes 0.28 W/(m K) of tunnelling, which was calculated again with the walls' scattering added to the modes' widths. Of the heat in those grains, tunnelling aside, half is carried below 47 cm⁻¹ and nine tenths below 75, and the lowest three branches carry 88%. With tunnelling, the conductivity within such a grain is 1.94 W/(m K) along a, 2.05 along b and 2.02 along c. Tunnelling isn't calculated again for the mean values without four-phonon scattering and with one isotope of each element, but is held at 0.28 W/(m K).", "By the fitted force constants, the lowest optical mode at Γ is 78 cm⁻¹, with 73% of its kinetic energy on Cu (57% on Cu1 and 16% on Cu2) and 18% on S; and the lowest mode of the waves that double the cell, at q = (0, 0, 1/2), is 48 cm⁻¹, moving the atoms mostly along a, with 53% of its kinetic energy on Cu (42% on Cu1 and 11% on Cu2), 27% on S (11% on S4) and 20% on Ge. A mode can be low because its atoms are heavy, so these shares needn't show which atom is held most loosely.", "At 600 K its phonons are strongly damped. Heat then also shifts their frequencies, which is left out, and can change the value by a third or more. This cell is nearly made up of copies of a smaller one, whose branches it folds together, so tunnelling's share isn't settled. In our test, on structures that a learned potential relaxed and with its forces, practically pure MgO, Si and AlN in cells of 16 to 64 atoms got 11 to 25% less conductivity than in their own cells, and up to 22% of it counted as tunnelling, against under 1%.", "A separate calculation of its harmonic spectrum, by frozen waves, found no imaginary mode at its own wavevectors.", "The remaining notes are on the crystal's structure and ground state.", "Without a U, the gap in r²SCAN of a compound with moments on an open d shell can be several times too narrow."]}, "run_times": {"this_property": ["Drawing of randomly displaced supercells: 3 s on 4 vCPUs (AMD EPYC).", "r²SCAN single point, 74 runs (spin-polarised): from 20 s (84 atoms, 3 k-points) to 4.5 min (140 atoms, 4 k-points) on 16 vCPUs, summing to 2.3 h.", "PBEsol+U single point, 2 runs (28 atoms, 24 k-points, spin-polarised): 67 to 79 s each on 4 vCPUs (Intel Xeon).", "PBEsol+U single point (28 atoms, 96 k-points, spin-polarised): 49 s on 16 vCPUs (Intel Xeon).", "PBEsol+U search for the lowest filling of the orbitals (28 atoms, 9 k-points, spin-polarised, light settings): 97 s on 4 vCPUs (Intel Xeon).", "PBEsol+U relaxation (28 atoms, 48 k-points, spin-polarised, 6 steps): 86 s on 16 vCPUs (Intel Xeon).", "PBEsol+U single point with band energies, 3 runs (28 atoms, 96 k-points, spin-polarised): from 52 s (bands at 15 k-points) to 1.8 min (bands at 37 k-points) on 16 vCPUs, summing to 3.6 min.", "PBEsol+U DFPT permittivity and Born charges with their ground state (28 atoms, 96 k-points, 324-point k-mesh for the density and further k-points of its own for the field's response, spin-polarised): 8.2 min on 32 vCPUs (Intel Xeon).", "phono3py and FourPhonon, phonon Boltzmann transport with three-phonon scattering and randomly sampled four-phonon processes, after a fit of force constants to given forces (14 atoms, 630 three-phonon q-points): 8.8 min on 16 vCPUs (Intel Xeon).", "Together these used 46 vCPU-hours."]}}